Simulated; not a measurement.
{"formula": "SrGa2As2", "space_group": "P2/m", "property": "point defect", "of": {"defect": "Ga vacancy", "site": ["Ga", "2m", 0.1077, 0, 0.5633]}, "method": {"name": "HSE06 supercell at one k-point, with the atoms held where r²SCAN left them after a search in PBEsol, and corrected for its size", "program": "VASP 6.6.1, with our DFT code for the band gap and the permittivities, and pydefect 0.10.1 for the correction"}, "caution": "Some of these results are doubtful; see the notes after them.", "structure": {"cell": {"a": 9.621, "b": 4.056, "c": 12.559, "beta": 95.84}, "sites": [["Sr", "1a", 0, 0, 0], ["Sr", "1g", 0.5, 0, 0.5], ["Sr", "2n", 0.2011, 0.5, 0.2758], ["Ga", "2m", 0.1077, 0, 0.5633], ["Ga", "2m", 0.4, 0, 0.0533], ["Ga", "2n", 0.196, 0.5, 0.8238], ["Ga", "2n", 0.3932, 0.5, 0.7198], ["As", "2m", 0.0522, 0, 0.7576], ["As", "2m", 0.4504, 0, 0.2536], ["As", "2n", 0.244, 0.5, 0.0236], ["As", "2n", 0.2594, 0.5, 0.5343]], "relaxed_in": "r²SCAN", "starting_structure": "a calculated one from the Materials Project"}, "values": {"host_band_gap_eV": 0.83}, "ground_state": {"method": "r²SCAN", "program": "our DFT code", "energy_above_hull_meV_per_atom": 0, "magnetic_order": "none"}, "notes_on_the_results": {"notes": ["Charges from +3 to −3 were calculated, in a supercell of 60 atoms whose images lie 9.6 Å apart. There, at one mean-value k-point, away from Γ, VASP relaxed 19 defect structures with PBEsol, and then, with r²SCAN, the best at each charge that the defect held. A relaxation stops, often at its first step in the second functional, once it is predicted to gain under 4 meV more in the first or 8 meV in the second, and that gain is counted. One that runs out of steps may have up to 50 meV left. The size correction (after Kumagai and Oba) uses a static permittivity of 16.7 to 18.6 by axis. Of three sites it is on the one that is lowest at a charge of +1, by 0.03 and 0.12 eV in PBEsol. Its other charges were started only there, and on another site its levels may differ. Of the four sites that Ga has, only three were calculated.", "VASP then ran HSE06 on three of the defect's structures and on the perfect cell, with the atoms held. Those are the states that were stable in r²SCAN or might become so, and the hybrid hasn't tested any other charge. The valence-band top is the perfect cell's highest level, moved by r²SCAN's step from its k-point to the true top, and the gap of 0.8 eV is HSE06's by our DFT code.", "As the Fermi level rises through the gap, the defect's charge seems to go from 0 to −1, then −3. (0/−1) is shallow: no deeper state of its hole was found, and a hydrogen-like model with a calculated band mass of 0.34 free-electron masses binds it by roughly 0.015 eV. (−1/−3) isn't settled: at a charge of −2, its hole might trap itself in so polar a crystal, and no distortion that would trap it was calculated. Whatever that state's energy, the charges −1 and −3 cross 0.69 eV above the valence-band top and 0.14 eV below the conduction-band bottom. The charge of −1 may not be stable at all, since the state at a charge of −2 may lie lower. No positive state was found to be stable in the gap.", "Counting from the valence-band top, the study from r²SCAN's energies, in the same gap, has (0/−1) shallow, about 0.015 eV from the valence-band top by a hydrogen-like model; (−1/−3) unsettled at 0.61 eV. Not all of that study's levels are settled.", "At a charge of −1, its nearest Ga (at first 2.48 Å away) moves about 0.6 Å outwards, and its 3 nearest As (at first 2.55 Å away) move about 0.1 Å outwards. At a charge of −3, its nearest Ga (at first 2.48 Å away) moves about 0.8 Å inwards, and its 3 nearest As (at first 2.55 Å away) move about 0.1 Å outwards.", "In HSE06 some of the charge is in a band at a charge of 0, so that state is left out.", "These further numbers aren't settled. A state at a charge of 0 isn't counted, since some of the charge is in a band. If it is counted, then by HSE06's own states, at 0, −1 and −3, (0/−1) lies 0.22 eV inside the valence band. The energy of so spread a hole depends on the cell. At its one k-point, the perfect crystal's highest filled level lies 0.52 eV below the valence-band top, and the hole gains up to 0.09 eV by exchange with itself.", "The study in r²SCAN has these doubts, which the hybrid hasn't tested. Two or more of the vacancy's holes can bond the anions around it in many ways, and the search began from few of those. In our tests on cations' vacancies a wider one lowered some states by over 1 eV, and changed the stable charges of 25 of 38, mostly by adding a positive one low in the gap. So at the charges that hold that many holes the energy may be too high, and a stable charge or a level may be missing or wrong.", "The remaining notes are on the crystal's structure and ground state.", "At its size, the gap in r²SCAN is typically 20 to 40% too narrow, by our tests, and can be under half the real one."], "on_the_method": {"known_error": "This sort of defect wasn't checked systematically, but donors' levels deeper than 0.1 eV were 0.3 eV from measured ones on average, and anion vacancies' 0.5 eV."}}, "run_times": {"this_property": ["Our DFT code, r²SCAN single point (20 atoms, 24 k-points): 19 s on 4 vCPUs (Intel Xeon 6975P-C).", "Our DFT code, HSE06 single point with band energies (20 atoms, 36 k-points, bands at 2 k-points): 31 min on 32 vCPUs (AMD EPYC).", "Our DFT code, r²SCAN single point with band energies (20 atoms, 48 k-points, bands at 4 k-points): 12 s on 16 vCPUs (AMD EPYC).", "Our DFT code, r²SCAN DFPT Γ-point phonons, permittivity and Born charges with their ground state (20 atoms, 84 k-points, further k-points of its own for the field's response): 9.8 min on 16 vCPUs (AMD EPYC).", "pydefect, finite-size charge corrections, 23 runs: 2 to 3 s each on 4 vCPUs, summing to 59 s.", "Its runs, timed or not, include those on the perfect crystal, and the semilocal search for the defect's structures."]}}